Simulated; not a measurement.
{"formula": "CaCN2", "space_group": "P2_1/c", "property": "effective masses", "method": {"name": "r²SCAN without spin–orbit coupling or phonons, as the bare bands' conductivity masses, averaged over each edge's carriers at 300 K", "program": "The DFT code and BoltzTraP2 26.3.1", "known_error": "We have no test on bands as narrow as its holes', whose masses depend strongly on the functional, and whose real carriers often hop as small polarons, while in our tests the electrons' masses of 12 semiconductors were 8% off HSE06's."}, "notes": ["A carrier's mass is the harmonic mean over directions.", "The distance to the next band is the least at one k-point, among the states within 0.1 eV of the edge.", "Coordinates of k are in the reciprocal axes of the conventional cell.", "The remaining notes are on the crystal's structure and ground state.", "The gap in r²SCAN is typically 20 to 30% too narrow, by our tests."], "values": {"electron_mass_mₑ": 1.7, "electron_masses_by_direction_mₑ": {"at 3° from c": 1.6, "along b": 1.8, "at 3° from the normal to the bc plane": 1.8}, "electron_density_of_states_mass_mₑ": 4.8, "effective_density_of_conduction_states_at_300_K_per_cm3": 2.6e+20, "conduction_bottom_at": "near k = (0.36, 0.33, 0.06)", "distance_to_the_next_conduction_band_eV": 0.0, "hole_mass_mₑ": 4.5, "hole_masses_by_direction_mₑ": {"at 4° from a": 3.0, "along b": 3.8, "at 4° from the normal to the ab plane": 15}, "hole_density_of_states_mass_mₑ": 7.9, "effective_density_of_valence_states_at_300_K_per_cm3": 5.6e+20, "valence_top_at": "near k = (0.5, 0.46, 0)", "distance_to_the_next_valence_band_eV": 0.0}, "structure": {"cell": {"a": 6.183, "b": 6.081, "c": 6.698, "beta": 116.68}, "sites": [["Ca", "4e", 0.2347, 0.1388, 0.2638], ["C", "4e", 0.2211, 0.6399, 0.1522], ["N", "4e", 0.0702, 0.7193, 0.6319], ["N", "4e", 0.3701, 0.0025, 0.6704]], "relaxed_in": "r²SCAN", "starting_structure": "a calculated one from the Alexandria database"}, "ground_state": {"method": "r²SCAN", "program": "dft", "energy_above_hull_meV_per_atom": 67, "magnetic_order": "none"}, "notes_on_the_results": {"notes": ["The remaining notes are on the crystal's structure and ground state.", "The crystal lies 67 meV per atom above another structure of this formula, a measured one (COD 1539973) in space group R-3m."]}, "run_times": {"this_property": ["r²SCAN single point with band energies, 5 runs (16 atoms, 48 k-points): from 10 s (bands at 77 k-points) to 20 s (bands at 320 k-points) on 16 vCPUs (Intel Xeon), summing to 76 s.", "r²SCAN single point with band energies (16 atoms, 48 k-points, bands at 2 k-points): 7 s on 4 vCPUs (Intel Xeon).", "BoltzTraP2, band interpolation and Boltzmann transport (16 atoms, 8 bands, 572 irreducible k-points): 11 s on 4 vCPUs (AMD EPYC).", "Together these used 21 vCPU-minutes."]}}